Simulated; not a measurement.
{"formula": "MgHg4Se5", "space_group": "P3m1", "property": "band gap", "method": {"name": "HSE06, without phonons or spin–orbit coupling, but for the values that name the coupling", "program": "dft"}, "notes": ["The change that spin–orbit coupling makes to the gap is from HSE06 made self-consistent with it.", "The gap with the coupling is the one to compare with measurement.", "In our tests on 16 gaps under 4 eV, HSE06 with the coupling was 0.2 eV narrower than measured on average, and it can be 1 eV narrower in an ionic crystal."], "caution": "Some of these results are doubtful; see the notes after them.", "values": {"band_gap_eV": 0.22, "gap_type": "direct", "valence_top_at": "Γ", "conduction_bottom_at": "Γ", "least_direct_gap_eV": 0.22, "band_gap_with_spin_orbit_eV": 0.11, "least_direct_gap_with_spin_orbit_eV": 0.11}, "structure": {"cell": {"a": 4.318, "c": 35.222}, "sites": [["Mg", "1a", 0, 0, 0], ["Mg", "1a", 0, 0, 0.1955], ["Hg", "1a", 0, 0, 0.3935], ["Hg", "1a", 0, 0, 0.5964], ["Hg", "1a", 0, 0, 0.7994], ["Hg", "1b", "1/3", "2/3", 0.0958], ["Hg", "1b", "1/3", "2/3", 0.2916], ["Hg", "1b", "1/3", "2/3", 0.4949], ["Hg", "1b", "1/3", "2/3", 0.6979], ["Hg", "1b", "1/3", "2/3", 0.9006], ["Se", "1a", 0, 0, 0.1222], ["Se", "1a", 0, 0, 0.3178], ["Se", "1a", 0, 0, 0.5208], ["Se", "1a", 0, 0, 0.7237], ["Se", "1a", 0, 0, 0.9266], ["Se", "1b", "1/3", "2/3", 0.0201], ["Se", "1b", "1/3", "2/3", 0.2157], ["Se", "1b", "1/3", "2/3", 0.4193], ["Se", "1b", "1/3", "2/3", 0.6223], ["Se", "1b", "1/3", "2/3", 0.8251]], "relaxed_in": "r²SCAN+rVV10", "starting_structure": "a calculated one from the Alexandria database"}, "ground_state": {"method": "r²SCAN+rVV10", "program": "dft", "energy_above_hull_meV_per_atom": 33, "band_gap_eV": 0.0, "band_gap_with_spin_orbit_eV": 0.0, "magnetic_order": "none"}, "notes_on_the_results": {"notes": ["In so narrow a gap the coupling may have inverted the bands, which this calculation doesn't check.", "The remaining notes are on the crystal's structure and ground state.", "The ground state's bands, in r²SCAN+rVV10, touch or overlap only slightly, and that functional can close a real gap."], "on_the_method": {"known_error": "In our tests on 27 semiconductors to which it gave under 1 eV, HSE06 missed the measured gap by 0.2 eV on average."}}, "run_times": {"this_property": ["HSE06 single point with band energies, 2 runs (20 atoms, 49 k-points): 1.8 min (bands at 1 k-point) and 1.9 min (bands at 4 k-points) on 32 vCPUs (AMD EPYC).", "HSE06 single point with band energies, 2 runs (20 atoms, 16 k-points): 69 s (bands at 1 k-point) and 94 s (bands at 4 k-points) on 16 vCPUs (AMD EPYC).", "HSE06+SOC single point with band energies, 3 runs (20 atoms, 16 k-points): from 25 min (bands at 1 k-point) to 46 min (bands at 4 k-points) on 8 vCPUs (AMD EPYC), summing to 1.9 h.", "Together these used 18 vCPU-hours."]}}